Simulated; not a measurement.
{"formula": "TiSb", "space_group": "P6_3/mmc", "property": "thermal expansion", "method": {"name": "the quasi-harmonic approximation to first order (Grüneisen's relation), by finite displacements in r²SCAN", "program": "The DFT code for the forces and stresses, with our own scripts for the phonons and their sums", "known_error": "In our test of r²SCAN on 24 metals, mostly elements, the mean coefficient near 300 K was typically 10% from the measured one, and nine in ten were within 27%, while along an axis r²SCAN and PBEsol differed by up to 7 × 10⁻⁶/K in seven metals, and by 17 in a layered one."}, "notes": ["The phonons are frozen waves at 8 special wavevectors, in supercells of up to 24 atoms, with the crystal pulled and pushed by up to 0.8%.", "The modes and the stiffness are kept as at 0 K, so above 300 K a real crystal's coefficient usually rises further than these do.", "The full quasi-harmonic approximation, which lets the crystal soften as it swells and here, as a simplification, takes each frequency as a straight line in the strain, is no surer than the first order.", "The listed modes are at the volume of 0 K, and their Grüneisen parameters are for pressure from all sides. A single mode's is less sure than a group's, above all at a low frequency.", "In a metal the axes are much less sure than their mean.", "Left out are defects, melting and other changes of phase, and any anharmonicity beyond the modes' shift with strain.", "The spins are held in their order of 0 K at every temperature, so the change of volume as that order is lost, as in Invar, is left out too, as is their heat capacity.", "Heat's excitation of an ion's low-lying d or f levels isn't calculated, so where such levels are unequally filled the axes can be far off.", "In our test of r²SCAN on magnetic metals, the mean coefficient was 1% too high for Fe, 18% too high for Co, 19% too low for Ni (against values from memory), and 2.4 times the measured one for Cr, which is near its Néel point.", "A mean coefficient is over the directions, and at one temperature unless a range is named. The bulk moduli are Reuss's bound. Those at 0 and 300 K are the static lattice's at those temperatures' volumes, so they have only the softening that comes from swelling. The modes are grouped by frequency, and their Grüneisen parameters are weighted by heat capacity. Those, the thermal pressures and any compliances are at the volume of 0 K with zero-point motion, and the mean coefficient is the thermal pressure over three times the modulus there.", "Wavevectors q are in the reciprocal axes of the conventional cell.", "The values leave out spin–orbit coupling."], "caution": "Some of these results are doubtful; see the notes after them.", "values": {"mean_linear_expansion_at_300_K_1e-6_per_K": 9.0, "expansion_by_axis_at_300_K_1e-6_per_K": {"a": 5.0, "b": 5.0, "c": 16.9}, "thermal_pressure_by_axis_at_300_K_MPa_per_K": {"a": 2.3, "b": 2.3, "c": 3.0}, "compliances_at_0_K_per_TPa": {"S11 + S12": 10.7, "S13": -6.55, "S33": 15.9}, "mean_linear_expansion_by_temperature_1e-6_per_K": {"100 K": 5.2, "200 K": 8.2, "300 K": 9.0, "400 K": 9.3, "500 K": 9.5, "700 K": 9.7, "1000 K": 9.9, "1300 K": null}, "mean_linear_expansion_from_300_to_1000_K_1e-6_per_K": 9.6, "fully_quasi_harmonic_expansion_at_300_K_1e-6_per_K": 9.4, "electrons_part_of_expansion_1e-6_per_K": 0.1, "mean_gruneisen_parameter_at_300_K": 1.36, "mean_frequency_by_third_of_the_modes_cm-1": {"lowest": 88, "middle": 173, "highest": 231}, "gruneisen_parameter_by_third_of_the_modes": {"lowest": 0.5, "middle": 1.7, "highest": 1.9}, "part_of_mean_expansion_by_third_of_the_modes_1e-6_per_K": {"lowest": 1.2, "middle": 3.7, "highest": 4.0}, "thermal_pressure_at_300_K_MPa_per_K": 2.5, "zero_point_swelling_percent_of_volume": 0.4, "volume_at_300_K_Å3_per_atom": 22.26, "density_at_300_K_g_per_cm3": 6.33, "static_bulk_modulus_GPa": 92, "bulk_modulus_at_0_K_GPa": 91, "bulk_modulus_at_300_K_GPa": 89, "heat_capacity_at_constant_pressure_at_300_K_J_per_K_mol_atoms": 24.3, "specific_heat_at_300_K_J_per_g_K": 0.287, "electrons_part_of_heat_capacity_J_per_K_mol_atoms": 0.5, "calculated_wavevectors": [{"at": "q = (1/6, 0, 0)", "percent_of_zone": 7.4, "modes_as_cm-1_and_gruneisen_parameter": [[36, -0.1], [59, 1.6], [68, 1.4], [131, 1.2], [136, 1.2], [140, 1.6], [219, 2.01], [226, 1.74], [227, 1.59], [231, 1.91], [236, 1.72], [238, 1.86]]}, {"at": "q = (1/6, 0, 1/3)", "percent_of_zone": 14.8, "modes_as_cm-1_and_gruneisen_parameter": [[46, 0.4], [73, 1.2], [94, 0.9], [117, 1.8], [120, 1.5], [146, 1.6], [224, 1.84], [228, 1.8], [230, 1.8], [236, 1.87], [237, 1.92], [244, 1.87]]}, {"at": "M", "percent_of_zone": 3.7, "modes_as_cm-1_and_gruneisen_parameter": [[50, -3.4], [77, -0.2], [102, -0.2], [135, 1.7], [137, 1.6], [152, 1.5], [196, 1.55], [199, 2.05], [215, 1.81], [233, 1.99], [235, 1.87], [236, 1.95]]}, {"at": "q = (1/2, 0, 1/3)", "percent_of_zone": 7.4, "modes_as_cm-1_and_gruneisen_parameter": [[71, -0.8], [90, 0.7], [108, 0.3], [113, 1.4], [119, 1.4], [132, 1.2], [207, 1.87], [213, 2.21], [222, 1.88], [230, 1.93], [230, 1.97], [231, 2.27]]}, {"at": "q = (1/6, 1/6, 0)", "percent_of_zone": 7.4, "modes_as_cm-1_and_gruneisen_parameter": [[58, -0.3], [93, 1.6], [105, 0.8], [106, 1.2], [120, 0.8], [140, 1.7], [208, 2.02], [221, 2.01], [225, 1.88], [230, 1.93], [231, 1.77], [237, 1.9]]}, {"at": "q = (1/6, 1/6, 1/3)", "percent_of_zone": 14.8, "modes_as_cm-1_and_gruneisen_parameter": [[61, 0.5], [71, 0.3], [83, 0.8], [120, 1.4], [138, 1.7], [143, 1.4], [216, 1.86], [218, 1.92], [221, 2.02], [233, 1.96], [233, 1.99], [241, 1.96]]}, {"at": "q = (1/3, 1/6, 0)", "percent_of_zone": 14.8, "modes_as_cm-1_and_gruneisen_parameter": [[70, -0.3], [78, 0.0], [104, 0.2], [120, 1.4], [126, 1.1], [148, 1.7], [202, 2.05], [206, 1.92], [219, 1.92], [231, 1.95], [231, 1.95], [236, 1.97]]}, {"at": "q = (1/3, 1/6, 1/3)", "percent_of_zone": 29.6, "modes_as_cm-1_and_gruneisen_parameter": [[62, -1.4], [85, 0.3], [97, 0.9], [121, 1.1], [126, 1.5], [142, 1.5], [198, 1.86], [210, 2.05], [220, 2.06], [226, 2.16], [231, 2.03], [236, 2.06]]}]}, "measured": ["Measured: volume 22.91 Å³/atom (diffraction)."], "structure": {"cell": {"a": 4.048, "c": 6.216}, "sites": [["Ti", "2a", 0, 0, 0], ["Sb", "2c", "1/3", "2/3", 0.25]], "relaxed_in": "r²SCAN", "starting_structure": "a measured one from the Crystallography Open Database"}, "ground_state": {"method": "r²SCAN", "program": "dft", "energy_above_hull_meV_per_atom": 0, "magnetic_order": "antiferromagnetic", "kind_of_order_is_decided_in_this_method": false}, "notes_on_the_results": {"notes": ["As a check, a set that samples the zone more coarsely (4 special wavevectors, in supercells of up to 16 atoms) gives a mean coefficient of 8.9 × 10⁻⁶/K and a mean Grüneisen parameter of 1.35, both at 300 K. Along an axis the two sets' coefficients differ by up to 0.8 × 10⁻⁶/K. Both sets were chosen from the lattice alone, since none of the learned potentials could guide the choice.", "By 1300 K its length along an axis has changed by over 1.7%, beyond which this first-order theory isn't trusted. At face value, and if the crystal stays solid, its mean coefficient is 10.0 × 10⁻⁶/K at 1300 K, which isn't counted as a result.", "In the coarser set of wavevectors, the Grüneisen parameters of the groups of modes differ by up to 0.03, and their mean frequencies by up to 1%.", "Modes with a negative Grüneisen parameter cancel 4% of what the rest adds to the mean coefficient. In the coarser set that share is 3%.", "In DFT the crystal has no imaginary mode at the wavevectors that were calculated for these numbers, at the volume that it has at rest. The electrons are smeared by 0.25 eV, which can hide an instability that comes from states near the Fermi level. But in the learned potential PET-OMat, which relaxes the structure in place of DFT, the crystal has an imaginary mode of 57i cm⁻¹ at rest or under a slight strain. None of the distortions that DFT tried, which a separate search in learned potentials chose and which were frozen in with nothing relaxed, lowers its energy by as much as 0.3 meV per atom. If it has a very soft mode after all, so few wavevectors miss what that adds.", "A separate calculation of its harmonic spectrum, by frozen waves, found no imaginary mode at its own wavevectors.", "The remaining notes are on the crystal's structure and ground state.", "Only estimates put some other structures of this formula higher, so one may still be lower. They rest partly on a stored DFT result in the DFT code's r²SCAN+rVV10, shifted by a fit to the scale of the DFT code's r²SCAN, and partly on structures that a learned potential relaxed, and DFT didn't.", "The magnetic order is undecided, since the lowest states are too close to rank with confidence. DFT often gives a metal weak moments that the real one lacks, so this one's may not be real."]}, "run_times": {"this_property": ["The learned potential PET-OMat, relaxation, and quasi-harmonic phonons in supercells (4-atom unit cell): 47 s on 4 vCPUs (AMD EPYC).", "The learned potential PET-OMAD, relaxation, and quasi-harmonic phonons in supercells (4-atom unit cell): 28 s on 4 vCPUs (AMD EPYC).", "The learned potential PET-MAD, relaxation, and quasi-harmonic phonons in supercells (4-atom unit cell): 80 s on 4 vCPUs (AMD EPYC).", "The learned potential PET-OMat, search for soft phonons and shears in small supercells, with nothing relaxed (8-atom unit cell, 28 irreducible q-points): 24 s on 4 vCPUs (AMD EPYC).", "The learned potential PET-MAD, search for soft phonons and shears in small supercells, with nothing relaxed (8-atom unit cell, 28 irreducible q-points): 28 s on 4 vCPUs (AMD EPYC).", "r²SCAN single point, 157 runs (spin-polarised): from 12 s (8 atoms, 784 k-points) to 4.4 min (24 atoms, 60 k-points) on 16 vCPUs, summing to 3.8 h.", "r²SCAN single point, 4 runs (spin-polarised): from 16 s (16 atoms, 252 k-points) to 41 s (8 atoms, 1,408 k-points) on 16 vCPUs, summing to 2.1 min.", "Together these used 61 vCPU-hours."]}}